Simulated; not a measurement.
{"material": "TaN on GaN(10-10)", "family": "contacts to nitride semiconductors", "design": {"semiconductor": "GaN", "face": "(10-10)", "contact": "TaN"}, "name": "TaN on GaN(10-10)", "semiconductor": "GaN", "semiconductor_face": "(10-10)", "contact": "TaN", "contact_structure": "rock salt", "contact_space_group": "Fm-3m", "spin": "none, so any magnetic order is left out", "terminating_element": null, "segregated_element": null, "method": "Periodic cells of alternating semiconductor and contact, each with two interfaces and its own orientation of the contact, which takes the strain. The learned potential PET-MAD chose each cell's endings and arrangement. Our DFT code then relaxed all but the semiconductor's middle in r²SCAN (PAW, 480 eV). A barrier joins r²SCAN's Fermi level to the bulk's HSE06 band edges through the electrostatic potential in that middle, with spin–orbit coupling in the valence edge. It and the interface energy are means of the cell's two interfaces. The interface energy is against the bulk semiconductor and a bulk supercell of the strained contact that is free to distort, at the chemical potentials given, which are in the middle of any range that is left free, and against the pure element for any added atoms. That supercell has the area in which the cell was searched, and is at least 8 Å thick. The interface energy with no reservoir has each cell at the potentials that favour it least, of those that the two crystals allow. A relaxation has settled once its forces are under 0.12 eV/Å and the next step promises under 0.03 eV, or once they are under 0.35 eV/Å and two steps have gained under 0.03 eV.", "check_against_measurements": {"summary": "This method failed its comparison with measurements on such contacts. Against published electron barriers of 13 contacts on GaN and AlN, it was 1.16 eV off (root mean square), though studies of n-type and p-type layers differ by more than that among themselves. Within one study, the difference between two contacts was 1.00 eV off, which is worse than the 0.42 eV of predicting none. AlGaN₂, BN, most compounds and interface energies are unchecked. That comparison came before the search was made to favour stoichiometric faces, and a rerun of most of its cases was still worse than predicting none. The calculated gaps of GaN and AlN are 3.15 and 5.61 eV, against a measured 3.43 (Liu et al., MRS Proceedings) and 6.02 (Physical Review B 82, 075208, 2010). So these values are this method's, and aren't known to be a real contact's.", "properties": {}}, "notes": ["with one cell, the barrier is that of the arrangement found, and another search could give a different one", "every interface is clean and at 0 K; the search lets the outer 3 to 4 Å of each crystal mix, which for a reactive metal can take up most or all of the contact, as that may be only 11 Å thick", "the search is short and can miss the lowest arrangement, and the barriers have no image lowering or band bending", "the k-mesh is shifted to leave out the zone's centre, so states at a band's very edge aren't sampled; a negative barrier means that the Fermi level lies in the band, and its size is rough", "VASP supplied the band edges' small steps from the k-mesh to the true extrema, and the spin–orbit shift"], "caution": "Some of these results are doubtful; see the notes after them.", "electron_barrier_eV": 0.14, "hole_barrier_eV": 3.01, "hse06_band_gap_eV": 3.15, "interface_energy_J_per_m2": 0.4, "interface_energy_with_no_reservoir_J_per_m2": 1.03, "values_are": "means over the cells", "cells_without_a_result": 0, "barrier_standard_error_eV": 0.28, "barrier_standard_error_is": "from the difference between a cell's two interfaces", "chemical_potentials_against_the_elements_eV": {"Ga": -0.65, "N": -0.65, "Ta": -1.27}, "cells": [{"contact_face": "(111)", "contact_strains_percent": [2.6, -3.5], "area_angstrom2": 33.1, "formula": "Ga32N56Ta20", "electron_barrier_eV": 0.14, "hole_barrier_eV": 3.01, "interface_energy_J_per_m2": 0.4, "rough_electron_barriers_at_the_semiconductors_upper_and_lower_faces_from_the_field_in_its_middle_eV": [0.42, -0.14], "k_mesh": [6, 6, 1], "largest_force_eV_per_angstrom": 0.138, "relaxation_settled": true, "thickest_mixed_layer_angstrom": 0.0, "contact_atoms": 44, "contact_atoms_over_3.6_angstrom_from_the_semiconductors": 32, "structure_from_the_learned_potential": {"lattice_angstrom": [[3.188, 5.194, 0.0], [-3.188, 5.194, 0.0], [-0.004, -0.823, 37.104]], "species": ["N", "N", "N", "N", "Ta", "Ta", "N", "N", "N", "N", "Ta", "Ta", "Ga", "Ga", "N", "N", "N", "N", "Ga", "Ga", "Ga", "Ga", "N", "N", "N", "N", "Ga", "Ga", "Ga", "N", "Ga", "N", "Ga", "N", "Ga", "N", "Ga", "N", "Ga", "N", "Ga", "N", "Ga", "N", "Ga", "N", "Ga", "N", "Ga", "N", "Ga", "N", "Ga", "N", "Ga", "N", "Ga", "N", "Ga", "N", "Ga", "Ga", "N", "N", "N", "N", "Ga", "Ga", "Ga", "Ga", "N", "N", "N", "N", "Ga", "Ga", "Ta", "Ta", "N", "N", "N", "N", "Ta", "Ta", "N", "N", "N", "N", "Ta", "Ta", "Ta", "Ta", "N", "N", "N", "N", "Ta", "Ta", "Ta", "Ta", "N", "N", "N", "N", "Ta", "Ta", "Ta", "Ta"], "cartesian_positions_angstrom": [[-0.002, 1.856, -14.744], [-0.004, 7.05, -14.743], [1.589, 4.517, -14.835], [-1.6, 4.521, -14.834], [-0.008, 0.165, -13.64], [-0.005, 5.359, -13.64], [-0.003, 8.752, -12.5], [-0.004, 3.558, -12.5], [-1.595, 5.927, -12.134], [1.593, 5.927, -12.134], [1.591, 2.684, -11.942], [-1.598, 2.684, -11.941], [-1.594, 5.234, -10.22], [1.594, 5.233, -10.219], [1.594, 3.235, -10.041], [-1.595, 3.236, -10.04], [-0.0, 0.618, -9.276], [-0.0, 5.812, -9.276], [0.0, 2.565, -9.102], [-0.0, 7.759, -9.101], [-0.0, 5.177, -7.359], [-0.0, 10.371, -7.358], [-0.0, 3.226, -7.335], [-0.0, 8.42, -7.335], [-1.595, 5.824, -6.474], [1.593, 5.824, -6.474], [1.595, 7.776, -6.399], [-1.594, 7.776, -6.399], [1.594, 5.193, -4.586], [1.594, 3.24, -4.605], [-1.594, 5.193, -4.586], [-1.595, 3.24, -4.605], [0.0, 2.599, -3.682], [0.0, 0.642, -3.682], [0.0, 7.792, -3.682], [0.0, 5.836, -3.682], [0.0, 0.002, -1.841], [0.0, 8.433, -1.841], [0.0, 5.196, -1.841], [0.0, 3.239, -1.841], [1.594, 2.599, -0.92], [-1.594, 5.836, -0.92], [-1.594, 2.599, -0.92], [1.594, 5.836, -0.92], [-1.594, 5.196, 0.92], [-1.594, 3.239, 0.92], [1.594, 5.196, 0.92], [1.594, 3.239, 0.92], [0.0, 7.792, 1.841], [0.0, 5.836, 1.841], [0.0, 2.599, 1.841], [0.0, 0.642, 1.841], [0.0, 5.196, 3.682], [0.0, 3.239, 3.682], [0.0, 0.002, 3.682], [0.0, 8.433, 3.682], [-1.594, 2.599, 4.586], [1.594, 5.84, 4.601], [1.595, 2.599, 4.586], [-1.595, 5.84, 4.601], [1.595, 5.186, 6.393], [-1.593, 5.186, 6.393], [1.592, 3.234, 6.483], [-1.595, 3.234, 6.483], [0.0, 0.633, 7.325], [0.001, 5.827, 7.325], [-0.001, 2.581, 7.361], [-0.001, 7.775, 7.361], [0.003, 5.173, 9.094], [0.003, 10.367, 9.094], [0.002, 3.241, 9.305], [0.003, 8.435, 9.305], [-1.592, 5.863, 9.97], [1.596, 5.862, 9.972], [-1.592, 2.677, 10.22], [1.596, 2.678, 10.218], [-1.593, 5.669, 11.926], [1.596, 5.667, 11.928], [1.592, 7.579, 12.247], [-1.596, 7.581, 12.245], [0.003, 9.892, 12.265], [0.001, 4.698, 12.265], [-0.004, 3.062, 13.643], [-0.005, 8.257, 13.643], [1.59, 4.072, 14.653], [-1.598, 4.07, 14.665], [-0.001, 6.578, 14.862], [-0.006, 1.385, 14.862], [-0.011, 9.96, 15.903], [1.591, 7.505, 15.991], [-1.597, 7.506, 15.985], [0.004, 4.766, 15.902], [-1.599, 5.708, 17.192], [-0.005, 2.984, 17.397], [-0.008, 8.178, 17.397], [1.588, 5.717, 17.21], [1.587, 3.969, 18.514], [-0.02, 6.328, 18.626], [0.009, 1.133, 18.624], [-1.602, 3.966, 18.518], [-0.009, 9.717, 19.901], [1.588, 7.324, 19.722], [-1.602, 7.337, 19.736], [-0.006, 4.523, 19.901], [-0.01, 2.711, 21.19], [-1.602, 5.508, 21.035], [1.585, 5.507, 21.039], [-0.004, 7.904, 21.189]]}, "structure_relaxed_in_r2scan": {"lattice_angstrom": [[3.188, 5.194, 0.0], [-3.188, 5.194, 0.0], [0.051, -0.906, 36.642]], "species": ["N", "N", "N", "N", "Ta", "Ta", "N", "N", "N", "N", "Ta", "Ta", "Ga", "Ga", "N", "N", "N", "N", "Ga", "Ga", "Ga", "Ga", "N", "N", "N", "N", "Ga", "Ga", "Ga", "N", "Ga", "N", "Ga", "N", "Ga", "N", "Ga", "N", "Ga", "N", "Ga", "N", "Ga", "N", "Ga", "N", "Ga", "N", "Ga", "N", "Ga", "N", "Ga", "N", "Ga", "N", "Ga", "N", "Ga", "N", "Ga", "Ga", "N", "N", "N", "N", "Ga", "Ga", "Ga", "Ga", "N", "N", "N", "N", "Ga", "Ga", "Ta", "Ta", "N", "N", "N", "N", "Ta", "Ta", "N", "N", "N", "N", "Ta", "Ta", "Ta", "Ta", "N", "N", "N", "N", "Ta", "Ta", "Ta", "Ta", "N", "N", "N", "N", "Ta", "Ta", "Ta", "Ta"], "cartesian_positions_angstrom": [[-0.07, 2.159, -14.39], [0.078, 7.349, -14.434], [1.566, 4.717, -14.604], [-1.598, 4.696, -14.546], [-0.023, 0.378, -13.42], [0.02, 5.577, -13.421], [-0.051, 9.034, -12.241], [0.049, 3.853, -12.234], [-1.596, 6.066, -11.953], [1.59, 6.141, -11.932], [1.591, 2.829, -11.877], [-1.593, 2.862, -12.299], [-1.595, 5.217, -10.182], [1.593, 5.304, -10.156], [1.596, 3.282, -9.958], [-1.594, 3.236, -10.155], [0.007, 0.658, -9.207], [-0.009, 5.852, -9.207], [-0.044, 2.61, -9.156], [0.045, 7.803, -9.156], [-0.003, 5.2, -7.362], [0.002, 10.394, -7.362], [-0.014, 3.246, -7.333], [0.014, 8.44, -7.333], [-1.594, 5.845, -6.445], [1.594, 5.838, -6.445], [1.594, 7.792, -6.409], [-1.594, 7.798, -6.434], [1.594, 5.197, -4.596], [1.594, 3.243, -4.6], [-1.594, 5.202, -4.597], [-1.594, 3.247, -4.588], [0.0, 2.599, -3.682], [0.0, 0.642, -3.682], [0.0, 7.792, -3.682], [0.0, 5.836, -3.682], [0.0, 0.002, -1.841], [0.0, 8.433, -1.841], [0.0, 5.196, -1.841], [0.0, 3.239, -1.841], [1.594, 2.599, -0.92], [-1.594, 5.836, -0.92], [-1.594, 2.599, -0.92], [1.594, 5.836, -0.92], [-1.594, 5.196, 0.92], [-1.594, 3.239, 0.92], [1.594, 5.196, 0.92], [1.594, 3.239, 0.92], [0.0, 7.792, 1.841], [0.0, 5.836, 1.841], [0.0, 2.599, 1.841], [0.0, 0.642, 1.841], [0.0, 5.196, 3.682], [0.0, 3.239, 3.682], [0.0, 0.002, 3.682], [0.0, 8.433, 3.682], [-1.594, 2.6, 4.602], [1.594, 5.839, 4.579], [1.594, 2.596, 4.604], [-1.594, 5.835, 4.588], [1.594, 5.195, 6.411], [-1.594, 5.196, 6.429], [1.595, 3.236, 6.448], [-1.594, 3.24, 6.444], [-0.007, 0.646, 7.308], [0.007, 5.84, 7.308], [-0.003, 2.594, 7.366], [0.004, 7.788, 7.366], [0.052, 5.209, 9.153], [-0.051, 10.402, 9.153], [-0.013, 3.266, 9.22], [0.013, 8.46, 9.22], [-1.594, 5.894, 9.899], [1.594, 5.858, 10.046], [-1.594, 2.564, 10.127], [1.594, 2.703, 10.102], [-1.596, 5.702, 11.851], [1.596, 5.711, 12.518], [1.596, 7.636, 12.102], [-1.598, 7.634, 12.079], [-0.039, 9.94, 11.989], [0.038, 4.75, 11.989], [-0.012, 3.177, 13.382], [0.004, 8.368, 13.383], [1.582, 4.305, 14.286], [-1.594, 4.23, 14.335], [0.053, 6.651, 14.545], [-0.043, 1.461, 14.533], [0.004, 10.034, 15.638], [1.603, 7.657, 15.737], [-1.58, 7.653, 15.636], [-0.021, 4.85, 15.662], [-1.612, 5.823, 16.858], [0.041, 3.062, 17.137], [-0.002, 8.266, 17.129], [1.594, 5.784, 16.872], [1.629, 4.076, 18.322], [-0.002, 6.353, 18.257], [-0.014, 1.168, 18.271], [-1.549, 4.096, 18.31], [0.107, 9.887, 19.719], [1.592, 7.407, 19.459], [-1.576, 7.374, 19.475], [0.003, 4.706, 19.738], [0.019, 2.798, 20.916], [-1.542, 5.691, 21.003], [1.682, 5.634, 20.838], [-0.004, 8.033, 20.939]]}}], "notes_on_the_results": {"notes": ["at this strain the contact's ideal crystal is unstable, and distorts in the cell as it does in the bulk; the interface energy is rough, since a thin film needn't distort just as that bulk does, and each 0.03 eV an atom between them is worth about 0.3 J/m², or 32% of a typical 1 J/m²", "at electron barriers under 0.29 eV the Fermi level is inside r²SCAN's own conduction band, whose electrons may hold the barrier up", "the search could add or remove atoms at the chemical potentials given, as if from a reservoir, and the interface energy includes what that gained; had the two crystals been their only source, with pure elements left over, the same cells would give 1.03 J/m², or less if those elements reacted in turn"]}, "run_times": ["structure search with the learned potential PET-MAD (108 atoms): 407 s on 16 vCPUs (AMD EPYC).", "r²SCAN relaxation in our DFT code (108 atoms): 1,375 s on 16 vCPUs (Intel Xeon).", "r²SCAN single point in our DFT code (108 atoms): 391 s on 16 vCPUs (AMD EPYC).", "relaxation of the strained bulk contact with the learned potential PET-MAD (2 atoms): 13 s on 4 vCPUs (AMD EPYC).", "relaxations of a shaken bulk supercell with the learned potential PET-MAD (32 atoms): 22 s on 16 vCPUs (AMD EPYC).", "r²SCAN relaxation of a bulk supercell of the contact in our DFT code (32 atoms): 86 s on 16 vCPUs (Intel Xeon).", "r²SCAN single point of a bulk supercell of the contact in our DFT code, 2 runs (32 atoms): 40 to 58 s each on 16 vCPUs (AMD EPYC, Intel Xeon).", "r²SCAN single points of the bulk references in our DFT code (2 atoms): 4 s on 16 vCPUs (AMD EPYC)."]}